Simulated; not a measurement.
{"formula": "Mn2GaS4", "space_group": "Fd-3m", "property": "electric field gradients and quadrupole couplings", "method": {"name": "r²SCAN", "program": "dft", "known_error": "In our tests on 74 crystals, none a known magnet or with a U, 83 quadrupole couplings lay typically 10% from the measured ones, but small ones can be far off, and in four salts with nearly degenerate d orbitals Fe's Mössbauer splittings were mostly 1.6 to 3 times too large."}, "notes": ["The gradients are for atoms at rest. Vzz is the tensor's principal value of largest size. A coupling is the size of eQVzz/h, for the isotope's tabulated quadrupole moment Q (Stone, IAEA, INDC(NDS)-0833, 2021).", "The gradients are those of the magnetic state, whose order, uneven filling of the orbitals or slight distortion can give a site a gradient or an asymmetry that the structure's symmetry forbids. Where it makes a site's atoms differ, the largest is given. An NQR line leaves out the hyperfine field of that order, which would split it.", "The remaining notes are on the crystal's structure and ground state.", "Without a U, r²SCAN can turn an insulating sulfide or selenide with moments into a metal, as r²SCAN did GaV₄S₈ in our tests, though most such metals had no gap in HSE06 either.", "r²SCAN can give a metal moments that are too large, or that the real one lacks, and can choose the wrong order."], "caution": "Some of these results are doubtful; see the notes after them.", "values": {"sites": {"Mn": {"Vzz_1e21_V_per_m2": 1.32, "asymmetry": 0.0, "Vzz_axis": "along ⟨111⟩", "isotope": "55Mn", "quadrupole_coupling_size_MHz": 10.5, "highest_NQR_line_MHz": 3.16}, "Ga": {"Vzz_1e21_V_per_m2": 0.0}, "S": {"Vzz_1e21_V_per_m2": 7.76, "asymmetry": 0.0, "isotope": "33S", "quadrupole_coupling_size_MHz": 13.0, "highest_NQR_line_MHz": 6.52}}}, "structure": {"origin_choice": 2, "cell": {"a": 10.213}, "sites": [["Mn", "16c", 0, 0, 0], ["Ga", "8b", 0.375, 0.375, 0.375], ["S", "32e", 0.2446, 0.2446, 0.2446]], "relaxed_in": "r²SCAN", "starting_structure": "a calculated one from the Alexandria database"}, "ground_state": {"method": "r²SCAN", "program": "dft", "energy_above_hull_meV_per_atom": 35, "magnetic_order": "ferromagnetic"}, "notes_on_the_results": {"notes": ["Among the atoms of Mn, Vzz lies along 4 different directions.", "By Löwdin's projections, Mn's d orbitals hold 5.31 electrons, and dxy + dx²−y² − (dxz + dyz)/2 − dz² is +0.03, with z along the axis of Vzz. These counts move charge from anions to cations, so they compare only between sites with like neighbours, and to about 0.03 electron. A positive imbalance makes Vzz more positive, but uneven p orbitals, which aren't counted, often outweigh it.", "At S, a coarser mesh of k-points may change the gradient by up to a quarter, or by 0.04 × 10²¹ V/m² where it is small."]}, "run_times": {"this_property": ["r²SCAN single point with electric field gradients (14 atoms, 9×9×9 k-mesh, spin-polarised): 15 s on 16 vCPUs (AMD EPYC).", "r²SCAN single point with electric field gradients (14 atoms, 7×7×7 k-mesh, spin-polarised): 32 s on 4 vCPUs (AMD EPYC).", "r²SCAN single point (14 atoms, 8×8×8 k-mesh, spin-polarised): 19 s on 16 vCPUs (AMD EPYC).", "Together these used 11 vCPU-minutes."]}}